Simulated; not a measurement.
{"formula": "PdSO3", "space_group": "P2_1/m", "property": "Seebeck coefficient against doping and temperature", "of": {"carriers": "holes"}, "method": {"name": "Boltzmann equation at a constant relaxation time, on HSE06's bands with spin–orbit coupling", "program": "The DFT code and BoltzTraP2 26.3.1", "known_error": "In our only tests with gaps over 1 eV in r²SCAN, on three oxides and TiCoSb, whose gaps reach 2.2 eV, it fell short of all 14 measured coefficients, typically by a third. Our tests had bands that were fitted to HSE06's levels at fewer k-points."}, "notes": ["Each mass is that of one parabolic band with as many holes and the same conductivity or Seebeck coefficient.", "The values without an axis are for grains of all orientations side by side. In so low a symmetry the axes are the conductivity's principal ones, which are found anew at each doping and temperature.", "While one sign of carrier conducts, the coefficient depends on how the relaxation time changes with energy, and not on its length. The second set of values has scattering in proportion to the density of states, which in doped crystals missed measurements by more, nearly always falling short, and sometimes had the wrong sign.", "Doping only moves the Fermi level in the static crystal's bands, which is crude at 10²¹ per cm³. Phonon drag and polarons are left out, and whether the crystal can be so doped or so heated isn't calculated."], "caution": "Some of these results are doubtful; see the notes after them.", "values": {"net_doping_per_cm3": [1e+18, 1e+19, 1e+20, 1e+21], "seebeck_coefficient_microvolt_per_K": {"300 K": [597, 400, 210, 70], "600 K": [693, 495, 299, 127], "900 K": [748, 550, 353, 169]}, "seebeck_coefficient_with_scattering_by_density_of_states_microvolt_per_K": {"300 K": [545, null, 161, 31], "600 K": [631, 433, 239, 67], "900 K": [683, 484, 288, 102]}, "seebeck_coefficient_by_axis_microvolt_per_K": {"best conducting": {"300 K": [594, 396, 206, 66], "600 K": [686, 488, 293, 119], "900 K": [738, 540, 342, 156]}, "second": {"300 K": [606, 409, 221, 78], "600 K": [709, 511, 316, 144], "900 K": [771, 573, 376, 193]}, "third": {"300 K": [595, 397, 207, 66], "600 K": [687, 489, 294, 120], "900 K": [740, 542, 345, 160]}}, "conductivity_over_relaxation_time_1e18_per_ohm_m_s": {"300 K": [0.023, 0.23, 2.2, 19], "600 K": [0.02, 0.2, 1.9, 17], "900 K": [0.016, 0.16, 1.6, 14]}, "conductivity_over_relaxation_time_by_axis_1e18_per_ohm_m_s": {"best conducting": {"300 K": [0.042, 0.42, 4.1, 33], "600 K": [0.035, 0.35, 3.5, 29], "900 K": [0.028, 0.28, 2.8, 24]}, "second": {"300 K": [0.017, 0.17, 1.7, 17], "600 K": [0.017, 0.17, 1.7, 16], "900 K": [0.015, 0.15, 1.5, 14]}, "third": {"300 K": [0.0082, 0.082, 0.79, 6.4], "600 K": [0.0069, 0.069, 0.67, 5.6], "900 K": [0.0055, 0.055, 0.54, 4.6]}}, "fermi_level_below_the_valence_band_top_eV": {"300 K": [-0.12, -0.06, 0.01, 0.14], "600 K": [-0.29, -0.17, -0.05, 0.12], "900 K": [-0.49, -0.32, -0.13, 0.08]}, "conductivity_mass_in_electron_masses": {"300 K": [1.2, 1.2, 1.3, 1.5], "600 K": [1.4, 1.4, 1.5, 1.7], "900 K": [1.7, 1.7, 1.8, 2.0]}, "seebeck_mass_in_electron_masses": {"300 K": [2.2, 2.2, 2.3, 2.4], "600 K": [2.3, 2.3, 2.4, 2.4], "900 K": [2.4, 2.4, 2.4, 2.4]}, "highest_power_factor_over_relaxation_time_1e10_W_per_m_K2_s": {"300 K": 11, "600 K": 28, "900 K": 40}, "doping_at_that_power_factor_per_cm3": {"300 K": 3e+20, "600 K": 7e+20, "900 K": 1e+21}, "seebeck_coefficient_at_that_power_factor_microvolt_per_K": {"300 K": 137, "600 K": 152, "900 K": 169}, "gap_of_these_bands_eV": 2.38}, "structure": {"cell": {"a": 5, "b": 6.343, "c": 5.042, "beta": 119.34}, "sites": [["Pd", "2e", 0.157, 0.25, 0.3517], ["S", "2e", 1.0114, 0.25, 0.6906], ["O", "2e", 0.2816, 0.25, 1.001], ["O", "4f", 0.1983, 0.5679, 0.3555]], "relaxed_in": "r²SCAN+rVV10", "starting_structure": "a calculated one from the Alexandria database"}, "ground_state": {"method": "r²SCAN+rVV10", "program": "dft", "energy_above_hull_meV_per_atom": 53, "magnetic_order": "none"}, "notes_on_the_results": {"notes": ["HSE06's levels were calculated at every k-point. A rough fit to them, from r²SCAN's bands, served only to choose the first of those k-points.", "The bands have a gap of 2.38 eV, against a gap of 1.07 eV in r²SCAN with spin–orbit coupling.", "Within 0.3 eV of their top, the valence bands have maxima at a point near k = (0.5, 0.42, −0.5) (2 valleys). Here k is in the reciprocal axes of the conventional cell. Valleys with a barrier of under 15 meV between them count as one. Where two bands cross, the interpolation can make the crossing look like a valley.", "The sums count the calculated bands' states within 1.2 eV of the band edges, with BoltzTraP2's limit on the Fermi function's argument (fd._FD_XMAX) set to 60. For the second set, our script finds the mean squared velocity at each energy in bins of 0.005 meV, on up to eight randomly shifted k-meshes.", "BoltzTraP2 interpolated the bands from 543 k-points that symmetry leaves distinct, and misses further points near the edges by about 1 meV. As a check, the sums were repeated with those further points in the interpolation, with other random shifts. That changes the given tables of Seebeck coefficients and conductivities by 10% or less, with a coefficient's size taken as at least 86 μV/K and at most 500. Any that it changes by over 10%, or doesn't give, is null, as is an axis's coefficient wherever its conductivity is. So is any mass or power factor that rests on one, or itself changes by over 10%, or whose best doping isn't settled.", "The highest power factor is sought among the dopings of 10¹⁷ to 10²¹ per cm³ that give the coefficient the carriers' own sign, and leave the Fermi level within 0.5 eV of the gap. At 900 K it is still rising at one of those limits.", "The remaining notes are on the crystal's structure and ground state.", "Learned potentials relaxed some other structures of this formula and put them higher, and DFT didn't calculate them, so one may still be lower.", "In our tests on compounds of Rh, Ir, Pd, Pt or Au with oxygen or a halogen, so narrow a gap in r²SCAN+rVV10 was typically 45 to 65% narrower than HSE06's, which may itself be too wide."]}, "run_times": {"this_property": ["r²SCAN single point, 2 runs (10 atoms): 9 s (60 k-points) and 13 s (288 k-points) on 4 vCPUs (AMD EPYC).", "r²SCAN single point with band energies, 3 runs (10 atoms, 60 k-points): from 7 s (bands at 10 k-points) to 13 s (bands at 121 k-points) on 4 vCPUs (AMD EPYC), summing to 30 s.", "r²SCAN+SOC single point with band energies, 8 runs (10 atoms, 60 k-points): from 10 s (bands at 37 k-points) to 24 s (bands at 103 k-points) on 16 vCPUs, summing to 2.2 min.", "Gaussian-process model of a hybrid's correction to the bands, 4 runs: 2 s each on 4 vCPUs (Intel Xeon), summing to 8 s.", "HSE06+SOC single point with band energies, 3 runs (10 atoms, 32 k-points, light settings): from 33 s to 81 s (both of those: bands at 19 k-points) on 16 vCPUs, summing to 2.6 min.", "HSE06+SOC single point with band energies, 4 runs (10 atoms, 32 k-points, light settings): from 3.1 min (bands at 17 k-points) to 17 min (bands at 195 k-points) on 16 vCPUs (Intel Xeon), summing to 36 min.", "BoltzTraP2, band interpolation and Boltzmann transport, 2 runs (10 atoms, 7 bands): 28 s (543 irreducible k-points) and 30 s (583 irreducible k-points) on 4 vCPUs (Intel Xeon).", "BoltzTraP2, band interpolation and search for valleys (10 atoms, 7 bands, 543 irreducible k-points): 10 s on 4 vCPUs (Intel Xeon).", "Together these used 11 vCPU-hours."]}}